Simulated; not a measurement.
{"material": "amorphous SiO₂/largely crystalline HfO₂ with an oxide layer of 50% Ce and 50% Po", "family": "dipole layers between amorphous silica and largely crystalline hafnia", "design": {"dopant": "Ce", "codopant": "Po", "share": 50}, "added_cations_1e14_per_cm2": {"Ce": 3.63, "Po": 3.63}, "method": "Learned potentials made this structure. NEP89 quenched the two films, and PET-MAD relaxed them, and then, with every mass set to 25 u, melted the middle of the stack at 5000 K, held it at 3200 K for 4.5 ps, cooled it to 1400 K in 9 ps and then to 100 K, and relaxed it. r²SCAN at 500 eV (PAW, Γ point, dipole correction) then relaxed it for up to 12 steps, towards 0.12 eV/Å. Atoms tagged 0 stayed where the potentials put them, and those tagged 2 moved as one body. The undoped stacks' and crystalline oxides' values were calculated beforehand in the DFT code, with the same PAW files. A threshold shift is the vacuum step of a blank, which is the same stack with a layer of HfO₂, less this stack's.", "check_against_measurements": "This method missed its check: for six elements, differences between mean shifts were 0.32 V off, where 0.25 was allowed and predicting no change gives 0.44. That supports a large change's direction, and not its size. The other quantities are unchecked. No measured shift was compared for Ce. No measured shift was compared for Po.", "limits": "There is no silicon channel, gate metal or fixed charge, and the layer was put at the interface by hand. The potentials have no explicit long-range electrostatics. PET-MAD's energies favour large dipoles more than r²SCAN's do, so it probably exaggerates differences between layers. The slab's free faces can set its gap. The melt's height is fixed by an assumed volume for each oxide, which the added thickness mostly repeats.", "note": "This is one small glass. Its step scatters from glass to glass by 0.6 to 1.2 V, depending on the layer, so only the mean of many is a prediction. A state's shares are as the DFT code divides it among the atoms, and another division would give other shares.", "zero_of_the_shifts": "The blank only adds HfO₂ to HfO₂, which should shift nothing, yet its vacuum step lies 0.26 ± 0.05 V from that of the stack with no layer, for an unknown cause. So the zero of these shifts is unsure by about that much, and those from the blank were mostly more negative than the measured ones.", "threshold_shift_of_all_cells_V": {"mean": -0.741, "standard_error": 0.06, "cells": 122, "mean_from_the_stack_with_no_layer": -0.474}, "r2SCAN": {"vacuum_step_hafnia_less_silica_eV": -0.652, "slab_gap_eV": 1.548, "highest_filled_state_shares": {"O": 0.9, "Si": 0.0, "Hf": 0.04, "Ce": 0.01, "Po": 0.05}, "lowest_empty_state_shares": {"O": 0.03, "Si": 0.0, "Hf": 0.0, "Ce": 0.96, "Po": 0.0}, "threshold_shift_V": -0.643, "largest_force_left_eV_per_angstrom": 0.655, "dopants": {"Ce": {"effective_coordination_number": 5.14, "oxygen_bond_angstrom": 2.249, "share_of_its_oxygens_on_Si": 0.39, "share_of_its_oxygens_on_Hf": 0.56}, "Po": {"effective_coordination_number": 4.09, "oxygen_bond_angstrom": 2.099, "share_of_its_oxygens_on_Si": 0.35, "share_of_its_oxygens_on_Hf": 0.59}}, "Si_O_Si_bridges": 42, "oxygens_on_one_Si": 12, "O_O_bonds": 0}, "structure_from_the_learned_potentials": {"cell_angstrom": [10.5, 10.5, 29.0], "elements": "O O Si O O O O Si O O O Si O O O Si O Si Si O O O O O O O Si O Si Si O O O Si O O Si O Si O Si O O O O Si O O Si O Si O O O O Si O O Si O O Si Si O O Si Si O Si Si O O O O Hf O O O O O O O O O Hf Hf O Hf Hf O O Hf O Hf O O O Hf O Hf Hf O O O O O O Hf Hf O O O Hf Hf O O Hf O Hf O O Hf O O O Hf O O O O Hf Hf O Hf O O O Hf O O O O Hf Hf O O O O O O O Ce Po O Po O Ce Ce Po O O O O O O O Po Ce", "tags": "100010011000011001001011001001101010111110011001111100111000010011110011221211122212221211122112112121212221221112121211222212211112221121112121111111111111111111111111", "positions_angstrom": [[6.414, 9.248, 9.651], [10.329, 9.98, 5.233], [3.38, 1.358, 5.936], [6.757, 5.049, 8.13], [0.668, 9.536, 9.824], [6.169, 8.656, 5.432], [4.841, 9.188, 7.615], [4.078, 7.208, 10.785], [2.426, 3.153, 12.682], [3.032, 5.545, 5.008], [8.821, 7.913, 5.309], [7.364, 7.682, 5.976], [7.902, 3.769, 6.161], [9.344, 5.528, 14.496], [4.838, 0.734, 9.452], [0.332, 0.782, 6.051], [10.494, 8.426, 7.341], [4.054, 2.106, 8.987], [10.331, 9.633, 8.43], [9.469, 2.91, 8.157], [9.069, 5.079, 9.56], [4.723, 3.605, 8.757], [4.665, 6.154, 9.636], [8.362, 10.415, 14.094], [10.488, 4.592, 6.453], [1.016, 7.548, 5.042], [10.046, 3.801, 9.405], [3.54, 8.05, 5.67], [9.413, 3.357, 6.596], [4.839, 0.629, 13.645], [5.91, 9.928, 13.265], [0.295, 0.471, 7.655], [10.138, 2.946, 10.749], [10.304, 8.426, 5.711], [2.568, 7.058, 13.869], [1.853, 0.997, 5.615], [1.807, 7.277, 12.458], [7.896, 7.277, 10.136], [2.768, 1.89, 11.712], [8.55, 5.588, 12.057], [0.887, 9.913, 11.395], [9.912, 2.078, 5.729], [6.963, 6.157, 5.672], [4.926, 7.427, 12.134], [0.938, 4.508, 8.922], [3.625, 4.202, 5.774], [1.872, 6.428, 7.173], [1.566, 0.843, 11.595], [7.653, 8.443, 9.034], [3.911, 8.662, 9.995], [5.602, 4.877, 9.286], [6.623, 4.806, 10.578], [3.558, 1.579, 7.543], [3.666, 2.724, 5.084], [1.564, 1.506, 15.116], [4.916, 9.629, 9.175], [5.578, 1.824, 14.446], [4.324, 0.111, 5.469], [2.386, 6.914, 5.689], [5.187, 4.408, 6.141], [7.48, 7.823, 7.576], [9.215, 6.529, 13.217], [4.714, 9.126, 6.014], [2.556, 3.998, 6.997], [7.582, 10.246, 18.063], [8.53, 4.417, 15.428], [7.994, 5.712, 10.546], [3.03, 2.403, 10.198], [6.7, 4.818, 6.518], [1.29, 4.928, 7.409], [3.149, 4.016, 15.456], [8.805, 9.571, 8.966], [6.355, 5.722, 23.928], [1.105, 8.476, 22.167], [2.748, 3.184, 18.503], [1.097, 5.748, 21.976], [9.924, 7.977, 16.142], [9.833, 10.28, 20.204], [0.807, 2.224, 18.822], [4.609, 8.477, 22.156], [4.608, 0.502, 21.971], [6.356, 0.471, 23.923], [1.294, 4.666, 18.204], [2.853, 5.723, 23.922], [9.858, 9.595, 22.465], [8.103, 1.758, 23.56], [2.809, 4.456, 20.323], [8.104, 7.007, 23.558], [1.289, 0.503, 19.778], [3.049, 1.781, 19.911], [1.496, 10.127, 18.008], [4.605, 1.76, 23.554], [4.604, 3.226, 22.165], [4.516, 0.389, 19.856], [4.642, 4.266, 18.324], [9.855, 8.16, 23.992], [10.219, 2.083, 13.44], [7.923, 0.599, 19.858], [6.353, 8.163, 23.98], [4.478, 5.75, 19.872], [4.605, 7.012, 23.549], [5.96, 7.023, 19.316], [6.353, 2.912, 23.989], [6.328, 9.726, 20.279], [1.101, 3.223, 22.165], [9.852, 5.718, 23.928], [8.111, 8.472, 22.167], [10.381, 0.308, 14.557], [9.85, 4.342, 22.458], [9.852, 2.91, 23.985], [6.373, 4.663, 20.377], [0.255, 6.826, 12.726], [7.961, 6.203, 19.809], [2.852, 4.344, 22.458], [9.846, 7.15, 19.931], [2.858, 8.162, 23.979], [2.855, 10.442, 16.499], [9.858, 0.47, 23.937], [9.939, 3.656, 18.453], [5.113, 5.994, 14.829], [2.852, 2.912, 23.985], [2.858, 9.595, 22.454], [8.11, 0.496, 21.98], [4.606, 5.747, 21.972], [8.114, 4.786, 18.481], [1.103, 1.759, 23.557], [2.859, 0.471, 23.922], [4.553, 9.957, 18.077], [1.02, 7.239, 18.053], [2.972, 6.956, 19.811], [6.61, 3.373, 18.717], [6.355, 4.344, 22.459], [8.101, 3.219, 22.165], [1.102, 7.009, 23.556], [8.469, 2.314, 19.016], [7.165, 4.98, 16.079], [8.102, 5.747, 21.976], [1.205, 6.028, 19.792], [7.919, 3.214, 14.481], [2.856, 9.803, 20.404], [1.1, 0.5, 21.976], [1.295, 9.572, 15.277], [6.362, 9.595, 22.454], [6.219, 8.724, 18.062], [3.299, 1.785, 17.21], [10.075, 9.927, 12.371], [6.392, 2.456, 16.942], [6.251, 8.968, 16.101], [8.013, 7.592, 18.249], [8.28, 7.799, 13.444], [9.338, 0.815, 16.145], [4.835, 7.91, 14.381], [1.465, 3.408, 14.484], [1.861, 8.852, 12.103], [7.854, 9.634, 12.305], [2.594, 6.604, 11.204], [7.276, 0.663, 15.895], [1.471, 7.421, 15.841], [9.882, 8.516, 18.142], [4.08, 1.16, 12.321], [9.684, 3.876, 16.434], [3.911, 10.297, 14.68], [9.996, 4.599, 20.282], [3.31, 8.238, 16.272], [6.091, 1.779, 19.817], [7.734, 1.193, 11.73], [8.671, 2.839, 12.365], [5.368, 3.926, 15.503]]}, "structure_after_r2SCAN": {"cell_angstrom": [10.5, 10.5, 29.0], "elements": "O O Si O O O O Si O O O Si O O O Si O Si Si O O O O O O O Si O Si Si O O O Si O O Si O Si O Si O O O O Si O O Si O Si O O O O Si O O Si O O Si Si O O Si Si O Si Si O O O O Hf O O O O O O O O O Hf Hf O Hf Hf O O Hf O Hf O O O Hf O Hf Hf O O O O O O Hf Hf O O O Hf Hf O O Hf O Hf O O Hf O O O Hf O O O O Hf Hf O Hf O O O Hf O O O O Hf Hf O O O O O O O Ce Po O Po O Ce Ce Po O O O O O O O Po Ce", "tags": "100010011000011001001011001001101010111110011001111100111000010011110011221211122212221211122112112121212221221112121211222212211112221121112121111111111111111111111111", "positions_angstrom": [[6.414, 9.208, 9.658], [10.329, 9.98, 5.233], [3.38, 1.358, 5.936], [6.757, 5.049, 8.13], [0.719, 9.515, 9.787], [6.169, 8.656, 5.432], [4.841, 9.188, 7.615], [4.029, 7.193, 10.624], [2.641, 2.935, 12.87], [3.032, 5.545, 5.008], [8.821, 7.913, 5.309], [7.364, 7.682, 5.976], [7.902, 3.769, 6.161], [9.542, 5.601, 14.408], [4.908, 0.75, 9.406], [0.332, 0.782, 6.051], [10.494, 8.426, 7.341], [4.069, 2.103, 8.985], [10.331, 9.633, 8.43], [9.469, 2.91, 8.157], [9.036, 4.95, 9.659], [4.723, 3.605, 8.757], [4.681, 6.213, 9.458], [8.357, 10.418, 13.964], [10.488, 4.592, 6.453], [1.016, 7.548, 5.042], [10.094, 3.755, 9.406], [3.54, 8.05, 5.67], [9.413, 3.357, 6.596], [4.969, 0.442, 13.469], [5.961, 9.702, 13.046], [0.295, 0.471, 7.655], [10.321, 2.852, 10.699], [10.304, 8.426, 5.711], [2.46, 6.747, 13.625], [1.853, 0.997, 5.615], [1.772, 7.141, 12.224], [7.884, 7.203, 10.118], [2.853, 1.783, 11.727], [8.433, 5.508, 12.084], [0.95, 9.842, 11.371], [9.912, 2.078, 5.729], [6.963, 6.157, 5.672], [4.836, 7.312, 12.002], [0.934, 4.54, 8.92], [3.625, 4.202, 5.774], [1.872, 6.428, 7.173], [1.621, 0.772, 11.598], [7.655, 8.4, 9.043], [3.886, 8.699, 9.949], [5.58, 4.887, 9.248], [6.534, 4.795, 10.573], [3.558, 1.579, 7.543], [3.666, 2.724, 5.084], [1.52, 1.397, 15.264], [4.933, 9.642, 9.16], [5.774, 1.645, 14.172], [4.324, 0.111, 5.469], [2.386, 6.914, 5.689], [5.187, 4.408, 6.141], [7.48, 7.823, 7.576], [9.228, 6.514, 13.083], [4.714, 9.126, 6.014], [2.556, 3.998, 6.997], [7.618, 9.946, 17.815], [8.584, 4.461, 15.198], [7.932, 5.642, 10.563], [3.076, 2.382, 10.23], [6.7, 4.818, 6.518], [1.29, 4.928, 7.409], [3.186, 3.547, 15.853], [8.822, 9.519, 9.017], [6.315, 5.519, 23.595], [1.065, 8.273, 21.834], [2.782, 2.985, 18.211], [1.057, 5.545, 21.643], [9.83, 8.38, 15.78], [9.798, 10.063, 19.877], [0.825, 1.946, 18.367], [4.569, 8.275, 21.822], [4.567, 0.3, 21.638], [6.315, 0.269, 23.59], [1.266, 4.399, 17.912], [2.812, 5.52, 23.589], [9.818, 9.393, 22.132], [8.063, 1.556, 23.227], [2.782, 4.269, 19.985], [8.064, 6.805, 23.224], [1.258, 0.319, 19.484], [2.924, 1.655, 19.788], [1.431, 9.776, 17.745], [4.565, 1.558, 23.221], [4.564, 3.023, 21.832], [4.409, 0.272, 19.46], [4.667, 4.044, 18.086], [9.815, 7.958, 23.659], [10.261, 1.973, 13.449], [7.871, 0.389, 19.576], [6.313, 7.96, 23.646], [4.451, 5.544, 19.563], [4.565, 6.81, 23.216], [6.001, 6.769, 19.088], [6.313, 2.71, 23.656], [6.254, 9.522, 19.939], [1.061, 3.021, 21.831], [9.812, 5.516, 23.595], [8.071, 8.27, 21.834], [10.381, 0.185, 14.546], [9.81, 4.14, 22.124], [9.811, 2.708, 23.652], [6.376, 4.445, 20.069], [0.18, 6.8, 12.386], [8.056, 5.93, 19.516], [2.811, 4.141, 22.124], [9.87, 6.95, 19.714], [2.818, 7.959, 23.646], [2.987, 10.09, 16.403], [9.818, 0.267, 23.604], [9.933, 3.383, 18.123], [4.975, 5.661, 14.449], [2.812, 2.709, 23.652], [2.818, 9.392, 22.121], [8.07, 0.294, 21.646], [4.566, 5.545, 21.639], [8.118, 4.533, 18.152], [1.063, 1.556, 23.224], [2.819, 0.268, 23.588], [4.521, 9.483, 17.841], [0.72, 6.87, 17.577], [2.925, 6.732, 19.296], [6.601, 3.172, 18.455], [6.315, 4.141, 22.126], [8.061, 3.016, 21.832], [1.062, 6.807, 23.223], [8.461, 2.068, 18.736], [7.229, 5.074, 15.819], [8.062, 5.544, 21.643], [1.162, 5.808, 19.44], [7.9, 3.414, 14.14], [2.824, 9.62, 20.059], [1.06, 0.298, 21.643], [1.472, 9.46, 14.908], [6.321, 9.392, 22.121], [6.246, 8.417, 17.905], [3.618, 1.237, 17.403], [10.144, 9.835, 12.335], [6.513, 2.383, 16.617], [6.226, 8.649, 15.893], [8.078, 7.314, 17.933], [8.308, 7.778, 13.329], [9.296, 0.689, 16.103], [4.785, 7.74, 14.248], [1.611, 3.255, 14.61], [1.935, 8.739, 12.009], [7.916, 9.562, 12.172], [2.54, 6.54, 10.927], [7.229, 0.411, 15.774], [1.237, 7.372, 15.462], [9.842, 8.398, 17.9], [4.168, 0.938, 12.162], [9.703, 3.742, 16.121], [4.072, 10.197, 14.597], [9.934, 4.371, 19.936], [3.297, 7.968, 15.944], [6.064, 1.551, 19.489], [7.851, 1.104, 11.538], [8.807, 2.702, 12.222], [5.558, 3.818, 15.164]]}, "run_times": ["melt and quench of 2 cells with the learned potential PET-MAD, 64 runs (168 atoms): 2,161 to 6,933 s each on 4 vCPUs (AMD EPYC, Intel Xeon).", "r²SCAN relaxation, 127 runs (168 atoms): 713 to 6,654 s each on 16 vCPUs (AMD EPYC, Intel Xeon).", "HSE06 single point, 4 runs (168 atoms): 959 to 1,657 s each on 16 vCPUs (AMD EPYC, Intel Xeon).", "r²SCAN relaxation, with no result as it passed its time limit: 21,604 s on 16 vCPUs (Intel Xeon)."]}